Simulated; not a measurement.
{"property": "adsorption energy", "adsorbate": "C2H2", "adsorbate_name": "acetylene", "adsorbate_formula": "C2H2", "surface": "α-cristobalite SiO₂(101) with 4.9 single silanols per nm²", "series": ["Adsorption of the C2 hydrocarbons on α-cristobalite SiO₂(101) with 4.9 single silanols per nm², changing the order of the C–C bond", "Adsorption of C2H2 on hydroxylated crystalline oxides, changing the oxide", "Adsorption of C2H2 on hydroxylated SiO₂, changing its form and face", "Adsorption of C2H2 on the metals, nitrides and oxides that meet in selective deposition, changing the surface"], "definition": "The energy of the slab with one adsorbate, less those of the relaxed clean slab and the free adsorbate, so that a negative one means binding. It has no zero-point, thermal or spin–orbit term.", "method": "Plane-wave PAW DFT, with a dipole correction and Gaussian smearing of 0.01 eV, extrapolated to none. r²SCAN+rVV10 relaxed the slabs at a cutoff of 570 eV with the Γ point. rev-vdW-DF2, RPBE-D3, HSE06-D3 and ωB97M-V are self-consistent single points on those structures, at 510 eV (570 for ωB97M-V). D3 is the dftd3 library's, with zero damping for RPBE and Becke–Johnson damping for HSE06. The free adsorbate is in a box, at Γ. The DFT code's cutoffs are the middle of a smooth edge, and its single points have its search for lower electronic states. The slab's runs have no spin, and that with the adsorbate was tested for a magnetic state.", "slab": "The slab was cut from the bulk crystal, with two sheets of tetrahedra. Its lowest layers are held at the bulk's places, and their cut bonds are capped with H. Its top was annealed with the learned potential PET-MAD-S 1.6, and r²SCAN+rVV10 then chose among several forms. Its cell has 64 O, 32 Si and 16 H, and one adsorbate on one side, which is 0.61 per nm².", "search": "The learned potential PET-MAD with D3 proposed poses from 80 starts and 48 further moves, and a second search proposed other sites for a product. DFT took a few steps in 13 trials, and went on to relax 6. The search was for the whole molecule, and didn't look for its reactions, whose products may lie much lower. Starts were put in contact, so a barrier may lie between the gas and a structure here.", "known_errors": "Against 14 measured energies of small molecules on hydroxylated silica, r²SCAN+rVV10 failed our check. It missed them by 0.51 eV on average (95% of their mean), mostly binding too strongly, and changes between like cases by 0.30 eV (326%). The other methods' errors in the energies were 83% in rev-vdW-DF2, 78% in RPBE-D3, 101% in HSE06-D3 and 93% in ωB97M-V. All but one of those cases set a powder against the best site of a small patch of glass, which has deep hollows and strained Si. They leave out additions across a Si–O bond, by a rule made after the first results. On quartz, the one crystal, r²SCAN+rVV10's error was 5%. In 76 adsorptions of molecules on silicon and, less often, its oxide and nitride, mostly weak ones, the mean differences from our values corrected to CCSD(T) were 8% (0.05 eV) for r²SCAN+rVV10, 10% for rev-vdW-DF2, 12% for ωB97M-V, 15% for RPBE-D3 and 17% for HSE06-D3. In 70 random cases, two searches that were at least as thorough as this one differed by over 0.05 eV in five (by up to 1.2 eV, or about 50%), and in a sixth only one of them found a minimum with the molecule whole. So a lower structure is missed in a few per cent or more. In 25 cases, 1.3 to 2 times the area moved the energy by 0.02 eV on average (1%), and 0.19 at most. In 27 cases on nine crystalline faces, a slab half as thick again moved it by 0.01 eV on average (1%) and 0.08 at most, but on rutile TiO₂(110) the thickness moved it by up to 0.3 eV (12%).", "adsorption_energy_eV": {"r²SCAN+rVV10": -0.34, "rev-vdW-DF2": -0.31, "RPBE-D3": -0.3, "HSE06-D3": -0.38, "ωB97M-V": -0.33}, "agreement": "The 5 functionals agree on the sign. They span 0.08 eV, or 24% of r²SCAN+rVV10's value.", "lower_product_from_another_start": {"about": "So in r²SCAN+rVV10 the whole adsorbate is at best metastable. The barrier to this wasn't calculated and may be high, and other products may lie lower.", "binding": "It has become C2H3O (with OH from the slab, bonded to the surface's Si). Within the slab 1 Si–O bond opened.", "energy_from_the_same_zero_eV": {"r²SCAN+rVV10": -0.78, "rev-vdW-DF2": -0.77, "RPBE-D3": -0.68, "HSE06-D3": -0.92, "ωB97M-V": -0.58}}, "in_r²SCAN+rVV10": {"geometry": {"about": "A bond here is a distance within 0.4 Å of the sum of two covalent radii, or 0.3 Å with H.", "binding": "No atom of it is within bonding distance of the surface, and it has no ordinary hydrogen bond.", "pair_that_comes_nearest_to_a_bond_ang": {"adsorbate H to surface O": 2.1}, "height_of_its_lowest_C_over_the_outermost_O_ang": 1.58, "its_most_changed_bonds_free_and_adsorbed_ang": {"C–H": [[1.062, 1.073], [1.063, 1.064]], "C–C": [[1.198, 1.202]]}, "largest_move_in_the_slab_but_for_H_ang": {"O": 0.43}, "shortest_distance_to_its_periodic_images_ang": 10.74}, "parts_of_the_energy_eV": {"straining_the_slab": 0.16, "straining_the_adsorbate": 0.01, "joining_the_two_in_those_shapes": -0.51}, "rVV10's_term_within_the_whole_eV": -0.09, "bader_charges_e": {"warning": "Some basins in these runs were ill defined or lay off the nuclei, so these charges are less sure than usual.", "net_on_the_adsorbate's_atoms": 0.04}, "dipole_of_the_free_adsorbate_debye": 0.0, "shift_of_the_vacuum_level_on_adsorption_eV": -0.25, "vibrations": {"about": "Harmonic and unscaled. The slab is fixed. Modes against the surface are rough, and those under 100 cm⁻¹ aren't listed.", "free_per_cm": [3516, 3416, 2059, 767, 765, 632, 631], "adsorbed_per_cm": [3467, 3306, 2031, 850, 822, 680, 662, 155, 126, 110], "change_of_zero_point_energy_on_adsorption_eV": 0.03}, "structure": {"about": "In Å, from the slab's nearest atom, with z along the outward normal.", "cell_ang": [[12.857, 0.0, 0.0], [-2.052, 12.692, 0.0], [0.0, 0.0, 29.0]], "adsorbate": ["C -2.02 1.46 1.88", "C -2.54 2.26 2.62", "H -1.51 0.78 1.24", "H -2.99 2.95 3.29"], "nearest_atoms_of_the_slab": ["O 0.00 0.00 0.00", "H -3.52 2.77 0.67", "H -0.88 3.22 0.73", "H 0.89 0.20 0.31", "O -3.75 3.32 -0.09", "O -3.06 1.20 -1.56", "O -0.09 3.68 0.42", "Si -0.15 -0.59 -1.51", "O -1.69 -0.97 -1.77", "Si -3.17 -0.35 -2.00"]}}, "orbital_levels_from_the_vacuum_eV": {"about": "A thin slab's edges differ from a thick crystal's, and may be those of either face. An empty level within 1.2 eV of the vacuum is left out.", "r²SCAN+rVV10": {"clean_slab_over_the_whole_zone": {"highest_filled": -8.31, "lowest_empty": -1.59}, "free_adsorbate": {"highest_filled": -7.4}, "with_the_adsorbate_on_the_mesh": {"highest_filled": -7.98, "lowest_empty": -1.31, "shares_of_those_on_the_adsorbate": [0.0, 0.02]}}, "HSE06": {"clean_slab_over_the_whole_zone": {"highest_filled": -9.17, "lowest_empty": -1.4}, "free_adsorbate": {"highest_filled": -8.06}, "with_the_adsorbate_on_the_mesh": {"highest_filled": -8.78, "shares_of_those_on_the_adsorbate": [0.91]}}}, "runs_below": "They are those on the slab with its adsorbate, and any that ran out of memory. The references' had like inputs, and are left out with their warnings. The first steps were stopped after six on purpose, which the DFT code can call a failure.", "run_times": ["search for poses with the learned potential PET-MAD-S 1.6.0 and D3 (116 atoms): 1,713 s on 16 vCPUs (AMD EPYC).", "r²SCAN+rVV10 first steps from several poses in the DFT code, 4 runs (116 atoms): 233 to 334 s each on 8 vCPUs (AMD EPYC).", "r²SCAN+rVV10 relaxation, 6 runs (116 atoms): 50 to 304 s each on 8 vCPUs (AMD EPYC).", "relaxations with a learned potential, and not DFT (116 atoms): 35 s on one shared H100.", "r²SCAN+rVV10 forces at displaced structures, for vibrations, in the DFT code (116 atoms): 973 s on 8 vCPUs (AMD EPYC).", "r²SCAN+rVV10 single point, 3 runs (116 atoms): 260 to 372 s each on 8 vCPUs (AMD EPYC).", "rev-vdW-DF2 and RPBE single points, 2 runs (116 atoms): 49 to 70 s each on 8 vCPUs (AMD EPYC).", "HSE06 single point, 2 runs (116 atoms): 11 to 17 s each on one H200.", "ωB97M-V single point, 2 runs (116 atoms): 17 to 22 s each on one H200."]}